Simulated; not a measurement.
{"material": "Al₀.₅₆₂₅Ga₀.₄₃₇₅N/Al₀.₆₈₇₅Ga₀.₃₁₂₅N on GaN(0001)", "family": "junctions of wurtzite nitrides and oxides", "design": {"substrate": "GaN", "face": "0001", "first": "Al0.5625Ga0.4375N", "second": "Al0.6875Ga0.3125N"}, "junction": "Al₀.₅₆₂₅Ga₀.₄₃₇₅N/Al₀.₆₈₇₅Ga₀.₃₁₂₅N on GaN(0001)", "substrate": "GaN", "face": "0001", "method": "VASP. Each layer is strained to the substrate's lattice and relaxed in r²SCAN+rVV10. Its band edges are HSE06's, plus the shift that spin–orbit coupling gives the valence edge in r²SCAN. A superlattice of the two, relaxed in r²SCAN, lines them up. An alloy's conduction edge is the centre of its lowest unfolded valley.", "check_against_measurements": {"summary": "Against ten measured wurtzite junctions, all with GaN or ZnO as one side, changes in the barrier for holes were worse than predicting none. That comes from ScAlN on GaN, which missed a second-hand value (Jin et al., 2020, as quoted by Lonergan et al., 2026) by 0.79 eV. Our DFT code gives the same barrier within 0.01, and the cause is unchecked. Scandium was left out of these rules after that was seen. The other nine missed by 0.07 on average, where their measured barriers average only 0.11 and none is over 0.25, so they miss the bar too. Of four barriers for electrons, two came out at about half the measured value, and one at over twice it. Larger barriers are unchecked, and the gaps weren't scored.", "properties": {"barrier for electrons": {"bar": "missed, with only four measured junctions against the six needed, which were 0.18 eV off on barriers that average 0.33", "least_change_taken_as_resolved": "0.35 eV"}, "barrier for holes": {"bar": "missed, with an error in a change of 0.25 eV, or 0.09 without one junction with scandium, where predicting no change has 0.17 and the bar is half of that", "least_change_taken_as_resolved": "0.35 eV"}}, "failed": {"barrier for holes, counting one junction with scandium, which was then left out of the family": "an error in a change of 0.25 eV, against a bar of 0.09 and 0.17 for predicting no change"}}, "limits": "The atoms are at rest and the interfaces abrupt. Each layer is taken as coherent and uniform, whether or not it could be grown so. This method's gaps are mostly too small, by up to about 0.3 eV in cubic III–V compounds, 0.5 in cubic II–VI ones and 0.9 in ZnO, so it can close a narrow gap that is really open. On this polar face the layers' polarisation gives them fields. The barriers are the steps at the interfaces, without those. An alloy's small cell can split its top valence bands without any strain, which lifts its valence edge. The small cell also mixes the valleys, so the conduction edge can lie 0.3 eV above the cell's lowest level, and is then uncertain by about 0.1. The line-up is the mean over two cuts of the alloy's cell, of which the first is shown.", "definition": "A barrier is the step in energy that a carrier meets in passing from the first layer into the second, as the mean of the superlattice's two interfaces. For electrons it is the second layer's conduction edge less the first's, and for holes the first layer's valence edge less the second's.", "barriers_eV": {"HSE06": {"electrons": 0.191, "holes": 0.04}, "HSE06 with spin–orbit coupling": {"electrons": 0.191, "holes": 0.039}}, "alignment_as_calculated": "of type I, with both carriers in the first layer, though its smaller barrier is near enough to zero for the method's error to change the type", "fields_along_0001_in_the_superlattices_layers_MV_per_cm": [-1.4, 0.6], "first_layer": {"material": "Al0.5625Ga0.4375N", "cell": "one special quasirandom structure of 32 atoms", "unstrained_a_by_Vegards_law_A": 3.137, "mean_strain_in_plane_percent": 1.43, "strain_along_growth_axis_percent": -0.57, "mean_tensile_stress_in_plane_GPa": 6.7, "mean_bond_lengths_A": {"Al–N": 1.907, "Ga–N": 1.958}, "band_gap_eV": {"HSE06": 4.216, "HSE06 with spin–orbit coupling": 4.217}, "HSE06_valleys_above_conduction_edge_eV": {"Γ": [0.0], "U": [1.55, 1.55, 1.56], "K": [2.13], "M": [2.16, 2.17, 2.17]}, "r2SCAN_splitting_of_top_two_valence_bands_by_strain_and_the_cells_low_symmetry_eV": 0.149, "structure_before_relaxing": {"cell_A": [[6.364, 0.0, 0.0], [-3.182, 5.511, 0.0], [0.0, 0.0, 10.038]], "symbols": ["Al", "N", "Al", "N", "Ga", "N", "Al", "N", "Ga", "N", "Al", "N", "Al", "N", "Ga", "N", "Al", "N", "Ga", "N", "Al", "N", "Ga", "N", "Ga", "N", "Al", "N", "Al", "N", "Ga", "N"], "positions_A": [[0.0, 1.837, 1.255], [0.0, 1.837, 3.137], [1.591, 0.919, 3.764], [1.591, 0.919, 0.627], [0.0, 1.837, 6.274], [0.0, 1.837, 8.156], [1.591, 0.919, 8.783], [1.591, 0.919, 5.646], [-1.591, 4.593, 1.255], [-1.591, 4.593, 3.137], [0.0, 3.674, 3.764], [0.0, 3.674, 0.627], [-1.591, 4.593, 6.274], [-1.591, 4.593, 8.156], [0.0, 3.674, 8.783], [0.0, 3.674, 5.646], [3.182, 1.837, 1.255], [3.182, 1.837, 3.137], [4.773, 0.919, 3.764], [4.773, 0.919, 0.627], [3.182, 1.837, 6.274], [3.182, 1.837, 8.156], [4.773, 0.919, 8.783], [4.773, 0.919, 5.646], [1.591, 4.593, 1.255], [1.591, 4.593, 3.137], [3.182, 3.674, 3.764], [3.182, 3.674, 0.627], [1.591, 4.593, 6.274], [1.591, 4.593, 8.156], [3.182, 3.674, 8.783], [3.182, 3.674, 5.646]]}, "structure_after_relaxing": {"cell_A": [[6.364, 0.0, 0.0], [-3.182, 5.511, 0.0], [0.0, 0.0, 10.066]], "symbols": ["Al", "N", "Al", "N", "Ga", "N", "Al", "N", "Ga", "N", "Al", "N", "Al", "N", "Ga", "N", "Al", "N", "Ga", "N", "Al", "N", "Ga", "N", "Ga", "N", "Al", "N", "Al", "N", "Ga", "N"], "positions_A": [[0.008, 1.834, 1.248], [0.039, 1.856, 3.154], [1.594, 0.922, 3.758], [1.594, 0.955, 0.634], [0.009, 1.836, 6.264], [0.036, 1.815, 8.214], [1.596, 0.917, 8.791], [1.628, 0.901, 5.65], [-1.592, 4.598, 1.264], [-1.593, 4.593, 3.229], [-0.002, 3.669, 3.766], [-0.003, 3.639, 0.668], [-1.591, 4.597, 6.245], [-1.592, 4.638, 8.152], [-0.004, 3.68, 8.779], [-0.002, 3.709, 5.663], [3.175, 1.836, 1.251], [3.143, 1.86, 3.15], [4.77, 0.926, 3.756], [4.771, 0.957, 0.694], [3.175, 1.838, 6.261], [3.143, 1.815, 8.158], [4.765, 0.919, 8.789], [4.739, 0.904, 5.709], [1.593, 4.589, 1.264], [1.594, 4.55, 3.217], [3.184, 3.667, 3.775], [3.185, 3.636, 0.659], [1.592, 4.587, 6.244], [1.59, 4.594, 8.14], [3.184, 3.674, 8.77], [3.185, 3.669, 5.682]]}}, "second_layer": {"material": "Al0.6875Ga0.3125N", "cell": "one special quasirandom structure of 32 atoms", "unstrained_a_by_Vegards_law_A": 3.127, "mean_strain_in_plane_percent": 1.76, "strain_along_growth_axis_percent": -0.78, "mean_tensile_stress_in_plane_GPa": 8.1, "mean_bond_lengths_A": {"Al–N": 1.91, "Ga–N": 1.959}, "band_gap_eV": {"HSE06": 4.448, "HSE06 with spin–orbit coupling": 4.447}, "HSE06_valleys_above_conduction_edge_eV": {"Γ": [0.0], "U": [1.41, 1.42, 1.42], "K": [1.91], "M": [2.0, 2.0, 2.01]}, "r2SCAN_splitting_of_top_two_valence_bands_by_strain_and_the_cells_low_symmetry_eV": 0.173, "structure_before_relaxing": {"cell_A": [[6.364, 0.0, 0.0], [-3.182, 5.511, 0.0], [0.0, 0.0, 9.967]], "symbols": ["Al", "N", "Al", "N", "Al", "N", "Ga", "N", "Al", "N", "Al", "N", "Al", "N", "Ga", "N", "Al", "N", "Ga", "N", "Al", "N", "Ga", "N", "Ga", "N", "Al", "N", "Al", "N", "Al", "N"], "positions_A": [[0.0, 1.837, 1.246], [0.0, 1.837, 3.115], [1.591, 0.919, 3.738], [1.591, 0.919, 0.623], [0.0, 1.837, 6.229], [0.0, 1.837, 8.098], [1.591, 0.919, 8.721], [1.591, 0.919, 5.607], [-1.591, 4.593, 1.246], [-1.591, 4.593, 3.115], [0.0, 3.674, 3.738], [0.0, 3.674, 0.623], [-1.591, 4.593, 6.229], [-1.591, 4.593, 8.098], [0.0, 3.674, 8.721], [0.0, 3.674, 5.607], [3.182, 1.837, 1.246], [3.182, 1.837, 3.115], [4.773, 0.919, 3.738], [4.773, 0.919, 0.623], [3.182, 1.837, 6.229], [3.182, 1.837, 8.098], [4.773, 0.919, 8.721], [4.773, 0.919, 5.607], [1.591, 4.593, 1.246], [1.591, 4.593, 3.115], [3.182, 3.674, 3.738], [3.182, 3.674, 0.623], [1.591, 4.593, 6.229], [1.591, 4.593, 8.098], [3.182, 3.674, 8.721], [3.182, 3.674, 5.607]]}, "structure_after_relaxing": {"cell_A": [[6.364, 0.0, 0.0], [-3.182, 5.511, 0.0], [0.0, 0.0, 9.993]], "symbols": ["Al", "N", "Al", "N", "Al", "N", "Ga", "N", "Al", "N", "Al", "N", "Al", "N", "Ga", "N", "Al", "N", "Ga", "N", "Al", "N", "Ga", "N", "Ga", "N", "Al", "N", "Al", "N", "Al", "N"], "positions_A": [[0.004, 1.838, 1.248], [0.035, 1.859, 3.147], [1.593, 0.918, 3.724], [1.591, 0.915, 0.702], [0.007, 1.839, 6.196], [0.006, 1.837, 8.085], [1.591, 0.915, 8.723], [1.594, 0.917, 5.628], [-1.595, 4.59, 1.248], [-1.594, 4.591, 3.158], [-0.006, 3.674, 3.734], [-0.038, 3.655, 0.682], [-1.594, 4.593, 6.197], [-1.627, 4.575, 8.096], [-0.005, 3.675, 8.713], [-0.002, 3.676, 5.637], [3.179, 1.844, 1.236], [3.146, 1.863, 3.136], [4.77, 0.925, 3.737], [4.774, 0.959, 0.686], [3.175, 1.842, 6.21], [3.176, 1.878, 8.107], [4.773, 0.921, 8.711], [4.77, 0.919, 5.693], [1.598, 4.586, 1.238], [1.593, 4.552, 3.193], [3.187, 3.672, 3.738], [3.223, 3.655, 0.626], [1.593, 4.585, 6.208], [1.626, 4.57, 8.112], [3.186, 3.674, 8.714], [3.184, 3.672, 5.634]]}}, "superlattice_before_relaxing": {"cell_A": [[6.364, 0.0, 0.0], [-3.182, 5.511, 0.0], [0.0, 0.0, 30.089]], "symbols": ["Al", "N", "Al", "N", "Ga", "N", "Al", "N", "Ga", "N", "Al", "N", "Al", "N", "Ga", "N", "Al", "N", "Ga", "N", "Al", "N", "Ga", "N", "Ga", "N", "Al", "N", "Al", "N", "Ga", "N", "Al", "N", "Al", "N", "Ga", "N", "Al", "N", "Al", "N", "Ga", "N", "Ga", "N", "Al", "N", "Al", "N", "Al", "N", "Al", "N", "Ga", "N", "Al", "N", "Al", "N", "Al", "N", "Ga", "N", "Al", "N", "Ga", "N", "Al", "N", "Ga", "N", "Ga", "N", "Al", "N", "Al", "N", "Al", "N", "Al", "N", "Al", "N", "Al", "N", "Al", "N", "Al", "N", "Ga", "N", "Ga", "N", "Al", "N"], "positions_A": [[0.008, 1.834, 1.248], [0.039, 1.856, 3.154], [1.594, 0.922, 3.758], [1.594, 0.955, 0.634], [0.009, 1.836, 6.264], [0.036, 1.815, 8.214], [1.596, 0.917, 8.791], [1.628, 0.901, 5.65], [-1.592, 4.598, 1.264], [-1.593, 4.593, 3.229], [-0.002, 3.669, 3.766], [-0.003, 3.639, 0.668], [-1.591, 4.597, 6.245], [-1.592, 4.638, 8.152], [-0.004, 3.68, 8.779], [-0.002, 3.709, 5.663], [3.175, 1.836, 1.251], [3.143, 1.86, 3.15], [4.77, 0.926, 3.756], [4.771, 0.957, 0.694], [3.175, 1.838, 6.261], [3.143, 1.815, 8.158], [4.765, 0.919, 8.789], [4.739, 0.904, 5.709], [1.593, 4.589, 1.264], [1.594, 4.55, 3.217], [3.184, 3.667, 3.775], [3.185, 3.636, 0.659], [1.592, 4.587, 6.244], [1.59, 4.594, 8.14], [3.184, 3.674, 8.77], [3.185, 3.669, 5.682], [0.008, 1.834, 11.314], [0.039, 1.856, 13.221], [1.594, 0.922, 13.824], [1.594, 0.955, 10.701], [-1.592, 4.598, 11.33], [-1.593, 4.593, 13.295], [-0.002, 3.669, 13.832], [-0.003, 3.639, 10.734], [3.175, 1.836, 11.317], [3.143, 1.86, 13.217], [4.77, 0.926, 13.823], [4.771, 0.957, 10.761], [1.593, 4.589, 11.33], [1.594, 4.55, 13.284], [3.184, 3.667, 13.842], [3.185, 3.636, 10.725], [0.004, 1.838, 16.348], [0.035, 1.859, 18.246], [1.593, 0.918, 18.823], [1.591, 0.915, 15.802], [0.007, 1.839, 21.296], [0.006, 1.837, 23.184], [1.591, 0.915, 23.823], [1.594, 0.917, 20.728], [-1.595, 4.59, 16.347], [-1.594, 4.591, 18.258], [-0.006, 3.674, 18.834], [-0.038, 3.655, 15.781], [-1.594, 4.593, 21.296], [-1.627, 4.575, 23.196], [-0.005, 3.675, 23.813], [-0.002, 3.676, 20.736], [3.179, 1.844, 16.336], [3.146, 1.863, 18.236], [4.77, 0.925, 18.836], [4.774, 0.959, 15.786], [3.175, 1.842, 21.31], [3.176, 1.878, 23.207], [4.773, 0.921, 23.81], [4.77, 0.919, 20.793], [1.598, 4.586, 16.338], [1.593, 4.552, 18.293], [3.187, 3.672, 18.838], [3.223, 3.655, 15.726], [1.593, 4.585, 21.307], [1.626, 4.57, 23.211], [3.186, 3.674, 23.813], [3.184, 3.672, 20.734], [0.004, 1.838, 26.341], [0.035, 1.859, 28.239], [1.593, 0.918, 28.816], [1.591, 0.915, 25.795], [-1.595, 4.59, 26.34], [-1.594, 4.591, 28.251], [-0.006, 3.674, 28.827], [-0.038, 3.655, 25.774], [3.179, 1.844, 26.329], [3.146, 1.863, 28.229], [4.77, 0.925, 28.829], [4.774, 0.959, 25.779], [1.598, 4.586, 26.331], [1.593, 4.552, 28.286], [3.187, 3.672, 28.831], [3.223, 3.655, 25.719]]}, "superlattice_after_relaxing": {"cell_A": [[6.364, 0.0, 0.0], [-3.182, 5.511, 0.0], [0.0, 0.0, 30.089]], "symbols": ["Al", "N", "Al", "N", "Ga", "N", "Al", "N", "Ga", "N", "Al", "N", "Al", "N", "Ga", "N", "Al", "N", "Ga", "N", "Al", "N", "Ga", "N", "Ga", "N", "Al", "N", "Al", "N", "Ga", "N", "Al", "N", "Al", "N", "Ga", "N", "Al", "N", "Al", "N", "Ga", "N", "Ga", "N", "Al", "N", "Al", "N", "Al", "N", "Al", "N", "Ga", "N", "Al", "N", "Al", "N", "Al", "N", "Ga", "N", "Al", "N", "Ga", "N", "Al", "N", "Ga", "N", "Ga", "N", "Al", "N", "Al", "N", "Al", "N", "Al", "N", "Al", "N", "Al", "N", "Al", "N", "Al", "N", "Ga", "N", "Ga", "N", "Al", "N"], "positions_A": [[0.01, 1.84, 1.255], [0.04, 1.86, 3.16], [1.594, 0.922, 3.756], [1.592, 0.957, 0.644], [0.009, 1.836, 6.266], [0.036, 1.816, 8.22], [1.597, 0.918, 8.793], [1.628, 0.901, 5.652], [-1.591, 4.592, 1.256], [-1.593, 4.591, 3.226], [-0.001, 3.671, 3.769], [-0.006, 3.632, 0.633], [-1.59, 4.598, 6.249], [-1.591, 4.639, 8.159], [-0.003, 3.681, 8.787], [-0.001, 3.711, 5.668], [3.173, 1.841, 1.254], [3.142, 1.863, 3.154], [4.77, 0.926, 3.752], [4.773, 0.96, 0.719], [3.175, 1.838, 6.261], [3.144, 1.816, 8.162], [4.766, 0.92, 8.796], [4.739, 0.904, 5.711], [1.592, 4.579, 1.252], [1.593, 4.547, 3.213], [3.184, 3.668, 3.777], [3.188, 3.631, 0.632], [1.592, 4.589, 6.25], [1.591, 4.595, 8.148], [3.184, 3.673, 8.777], [3.185, 3.671, 5.686], [0.01, 1.834, 11.32], [0.042, 1.856, 13.227], [1.591, 0.923, 13.843], [1.595, 0.958, 10.705], [-1.592, 4.603, 11.337], [-1.591, 4.598, 13.305], [-0.006, 3.666, 13.84], [-0.002, 3.64, 10.746], [3.173, 1.835, 11.327], [3.14, 1.856, 13.23], [4.774, 0.931, 13.837], [4.771, 0.959, 10.772], [1.592, 4.592, 11.343], [1.591, 4.553, 13.303], [3.187, 3.667, 13.843], [3.185, 3.636, 10.739], [0.009, 1.84, 16.338], [0.038, 1.859, 18.236], [1.592, 0.916, 18.819], [1.59, 0.919, 15.753], [0.007, 1.839, 21.294], [0.006, 1.837, 23.182], [1.592, 0.915, 23.823], [1.593, 0.916, 20.722], [-1.591, 4.592, 16.327], [-1.591, 4.593, 18.241], [-0.007, 3.673, 18.829], [-0.04, 3.648, 15.737], [-1.594, 4.592, 21.293], [-1.628, 4.575, 23.192], [-0.005, 3.675, 23.813], [-0.003, 3.675, 20.73], [3.172, 1.84, 16.337], [3.143, 1.859, 18.232], [4.771, 0.924, 18.828], [4.773, 0.962, 15.795], [3.175, 1.842, 21.303], [3.176, 1.878, 23.201], [4.772, 0.92, 23.807], [4.771, 0.919, 20.786], [1.59, 4.582, 16.329], [1.59, 4.55, 18.284], [3.188, 3.672, 18.825], [3.221, 3.649, 15.738], [1.594, 4.584, 21.301], [1.626, 4.569, 23.205], [3.186, 3.673, 23.811], [3.185, 3.672, 20.722], [0.003, 1.836, 26.341], [0.035, 1.856, 28.236], [1.592, 0.921, 28.823], [1.591, 0.915, 25.793], [-1.596, 4.591, 26.343], [-1.594, 4.594, 28.253], [-0.008, 3.669, 28.826], [-0.037, 3.655, 25.776], [3.18, 1.843, 26.33], [3.147, 1.86, 28.229], [4.772, 0.929, 28.845], [4.774, 0.959, 25.776], [1.597, 4.589, 26.338], [1.593, 4.555, 28.296], [3.19, 3.669, 28.83], [3.221, 3.655, 25.718]]}, "run_times": ["r²SCAN+rVV10 relaxation of a strained layer in VASP, 2 runs (32 atoms): 817 to 1,131 s each on 16 vCPUs (AMD EPYC).", "r²SCAN and HSE06 levels of a strained layer in VASP, 2 runs (32 atoms): 1,006 to 1,163 s each on 16 vCPUs (Intel Xeon).", "r²SCAN levels of a strained layer, without and with spin–orbit coupling, in VASP, 2 runs (32 atoms): 559 to 733 s each on 16 vCPUs (AMD EPYC, Intel Xeon).", "r²SCAN relaxation of the superlattice in VASP, 2 runs (96 atoms): 739 to 1,128 s each on 60 vCPUs (AMD EPYC, Intel Xeon)."]}